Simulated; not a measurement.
{"formula": "RuGe", "space_group": "P2_13", "property": "point defect", "of": {"defect": "Al on Ge's site"}, "method": {"name": "DD-RSH-CAM supercell at one k-point, with the atoms held where r²SCAN left them after a search in PBEsol, and corrected for its size", "program": "VASP 6.6.1, with our DFT code for the band gap and the permittivities, and pydefect 0.10.1 for the correction", "known_error": "Four deep acceptors' levels were 0.4 to 1.2 eV deeper than measured."}, "notes": ["Those differ slightly, which adds to the error of any difference between the runs, and can by itself fail a check.", "This method can miss carriers that trap themselves on low-spin Co in its oxides, so it may miss one on Ru here, and a shallow level may in truth be deep.", "Only the nearest neighbours are listed, so longer bonds may be left out.", "A shallow level's depth isn't the hybrid's own, since the model takes its mass and permittivity from the study in r²SCAN.", "The remaining notes are on the crystal's structure and ground state.", "In an intermetallic compound, boride, carbide or silicide of a transition metal, the gap in r²SCAN can be too wide as well as too narrow."], "caution": "Some of these results are doubtful; see the notes after them.", "structure": {"cell": {"a": 4.854}, "sites": [["Ru", "4a", 0.3727, 0.3727, 0.3727], ["Ge", "4a", 0.6639, 0.6639, 0.6639]], "relaxed_in": "r²SCAN", "starting_structure": "a calculated one from the Materials Project"}, "values": {"host_band_gap_eV": 0.35, "stable_charges": [0, -1], "transition_levels": [{"charges": "0/-1", "above_valence_band_eV": 0.0, "below_conduction_band_eV": 0.35, "kind": "shallow acceptor"}]}, "ground_state": {"method": "r²SCAN", "program": "our DFT code", "energy_above_hull_meV_per_atom": 7, "magnetic_order": "none"}, "notes_on_the_results": {"notes": ["Charges from +1 to −1 were calculated, in a supercell of 64 atoms whose images lie 9.7 Å apart. There, at one mean-value k-point, away from Γ, VASP relaxed six defect structures with PBEsol, and then, with r²SCAN, the best at each charge that the defect held. A relaxation stops, often at its first step in the second functional, once it is predicted to gain under 4 meV more in the first or 8 meV in the second, and that gain is counted. One that runs out of steps may have up to 50 meV left. The size correction (after Kumagai and Oba) uses a static permittivity of 54, from our DFT code's perturbation theory with r²SCAN. That functional gives this crystal a direct gap of only 0.29 eV, so the permittivity is a rough one, from a coarse k-mesh that avoids the points of high symmetry.", "VASP then ran DD-RSH-CAM on two of the defect's structures and on the perfect cell, with the atoms held. Those are the states that were stable in r²SCAN or might become so, and the hybrid hasn't tested any other charge. The valence-band top is the perfect cell's highest level, moved by r²SCAN's step from its k-point to the true top, and the gap of 0.4 eV is DD-RSH-CAM's by our DFT code. DD-RSH-CAM's share of exact exchange falls from 100% at short range to 2% at long range, which is the inverse of the crystal's electronic permittivity, and is half way between at 0.3 Å. Where a band edge is made of d levels whose shell isn't full, DD-RSH-CAM's gap can be far too wide: by 1 to 3 eV in the monoxides from MnO to NiO (Liu et al., 2020, J. Phys.: Condens. Matter 32, 015502). In our tests it is 0.7 eV too wide in TiO₂, whose shell is empty, and in LiCoO₂, whose cobalt has no moment, it is 6.5 eV where HSE06 gives 4.2.", "As the Fermi level rises through the gap, the defect's charge goes from 0 to −1. (0/−1) is shallow: no deeper state of its hole was found, and a hydrogen-like model with a calculated band mass of 1.7 free-electron masses binds it by under 0.01 eV. No positive state was found to be stable in the gap.", "Counting from the valence-band top, the study from r²SCAN's energies, in HSE06's gap of 0.6 eV, has (0/−1) shallow, under 0.01 eV from the valence-band top by a hydrogen-like model.", "At a charge of −1, it has 7 Ru at 2.48 to 2.79 Å and 6 Ge at 2.98 Å, where Ge had 7 Ru at 2.45 to 2.80 Å and 6 Ge at 3.02 Å.", "In DD-RSH-CAM some of the charge is in a band at a charge of 0, so that state is left out.", "These further numbers aren't settled. A state at a charge of 0 isn't counted, since some of the charge is in a band. If it is counted, then by DD-RSH-CAM's own states, at 0 and −1, (0/−1) lies 0.03 eV above the valence-band top. The energy of so spread a hole depends on the cell. At its one k-point, the perfect crystal's highest filled level lies 0.09 eV below the valence-band top, and the hole gains up to 0.05 eV by exchange with itself.", "The remaining notes are on the crystal's structure and ground state.", "Learned potentials relaxed some other structures of this formula and put them higher, and DFT didn't calculate them, so one may still be lower."]}, "run_times": {"this_property": ["Our DFT code, r²SCAN DFPT permittivity and Born charges with their ground state (8 atoms, 432 k-points, 1,024-point k-mesh for the density and further k-points of its own for the field's response): 41 s on 16 vCPUs (AMD EPYC).", "Our DFT code, RPA@r²SCAN dielectric matrix at one q-point with its ground state (8 atoms, 4 k-points, 1,027 empty bands, 150 eV screening cutoff): 8 s on 16 vCPUs (AMD EPYC).", "Our DFT code, DD-RSH-CAM single point (8 atoms, 128 k-points): 25 s on 16 vCPUs (AMD EPYC).", "Our DFT code, DD-RSH-CAM's screened stand-in single point with band energies, 2 runs (8 atoms, 128 k-points): 41 s (bands at 2 k-points) and 2.5 min (bands at 14 k-points) on 16 vCPUs (AMD EPYC).", "Our DFT code, r²SCAN single point (8 atoms, 5×5×5 k-mesh): 4 s on 4 vCPUs (AMD EPYC 9R45).", "Our DFT code, HSE06 single point with band energies, 4 runs (8 atoms, 128 k-points): from 33 s (bands at 2 k-points) to 2.5 min (bands at 15 k-points) on 16 vCPUs (AMD EPYC), summing to 7.3 min.", "Our DFT code, r²SCAN single point with band energies (8 atoms, 250 k-points, bands at 4 k-points): 8 s on 4 vCPUs (AMD EPYC).", "Our DFT code, r²SCAN DFPT permittivity and Born charges with their ground state (8 atoms, 5×5×5 k-mesh): 4.9 min on 4 vCPUs (AMD EPYC).", "Our DFT code, r²SCAN DFPT Γ-point phonons with their ground state (8 atoms, 5×5×5 k-mesh): 17 min on 4 vCPUs (AMD EPYC).", "pydefect, finite-size charge corrections, 6 runs: 2 s each on 4 vCPUs (AMD EPYC), summing to 12 s.", "Its runs, timed or not, include those on the perfect crystal, and the semilocal search for the defect's structures."]}}